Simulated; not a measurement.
{"formula": "K2ZnH4", "space_group": "Pnma", "property": "band gap under pressure", "method": {"name": "r²SCAN, from cells of slightly less and more volume with the shape and atoms relaxed, at 0 K", "program": "dft", "known_error": "In our tests of r²SCAN on nine mostly stiff crystals without moments, the gap's dE/d ln V was on average 1.0 eV from the measured one and its dE/dP 7 meV per GPa, though a soft crystal's error per GPa can be many times that."}, "notes": ["The remaining notes are on the crystal's structure and ground state.", "The gap in r²SCAN is typically 20 to 30% too narrow, by our tests."], "caution": "Some of these results are doubtful; see the notes after them.", "values": {"gap_slope_with_pressure_meV_per_GPa": 33.5, "gap_slope_with_log_volume_eV": -0.64, "least_direct_gap_slope_with_log_volume_eV": -0.66, "hydrostatic_bulk_modulus_GPa": 19.1}, "structure": {"cell": {"a": 7.74, "b": 5.769, "c": 10.156}, "sites": [["K", "4c", 0.0159, 0.25, 0.186], ["K", "4c", 0.3411, 0.25, 0.9064], ["Zn", "4c", 0.2621, 0.25, 0.5813], ["H", "4c", 0.194, 0.25, 0.4276], ["H", "4c", 0.4729, 0.25, 0.5906], ["H", "8d", 0.1842, 0.0181, 0.6534]], "relaxed_in": "r²SCAN", "starting_structure": "a calculated one from the Materials Project"}, "ground_state": {"method": "r²SCAN", "program": "dft", "energy_above_hull_meV_per_atom": 0, "band_gap_eV": 4.65, "magnetic_order": "none"}, "notes_on_the_results": {"notes": ["With 2% less and more volume (steps of 0.02 in ln V), and the shape and atoms relaxed, the pressure changes by +0.40 and −0.37 GPa, which is a bulk modulus of 19.1 GPa. Each 1% of volume changes a by 0.33%, b by 0.33% and c by 0.34%.", "The r²SCAN gap changes by +12 meV when squeezed and by −14 meV when stretched, so dE/d ln V is −0.64 eV and dE/dP is 33.5 meV per GPa.", "The least direct gap changes by +12 meV when squeezed and by −14 meV when stretched, so its dE/d ln V is −0.66 eV and its dE/dP is 34.3 meV per GPa.", "A slope of under 1 eV in the volume is within the method's error, so even its sign is unsure."]}, "run_times": {"this_property": ["r²SCAN relaxation in a fixed cell, 8 runs (28 atoms, 90 k-points): from 10 s (1 step) to 21 s (3 steps) on 16 vCPUs (AMD EPYC), summing to 2.1 min.", "r²SCAN single point with band energies, 3 runs (28 atoms, 24 k-points, bands at 56 k-points): 10 to 14 s each on 16 vCPUs (AMD EPYC), summing to 36 s.", "Together these used 43 vCPU-minutes."]}}